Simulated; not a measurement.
{"formula": "InPSeS3", "space_group": "P1", "property": "dielectric response", "method": {"name": "r²SCAN perturbation theory for the field, and r²SCAN+rVV10 finite displacements for the vibrations, at 0 K", "program": "dft", "known_error": "In our tests against measurements, in r²SCAN, electronic permittivities of main-group and closed-shell compounds were typically 4% too high (65 crystals), and static ones under 20 were 4% off (85, mostly measured at room temperature)."}, "notes": ["The indices and the reflectance, at normal incidence, hold well below the gap and above the vibrations, and the polarisability is by Clausius and Mossotti's relation. A single permittivity is a mean over directions, and the single index and the reflectance follow from the mean electronic permittivity. The principal indices are listed lowest first, and the birefringence is their spread.", "Tensors have x along a and y in the plane of a and b, and a Born tensor is that of the atom at its site's listed position, with a row for each direction of the field. An element's sites are numbered in the structure's order.", "The listed frequencies are harmonic, at Γ and transverse, with each degenerate set given once. Stability away from Γ wasn't calculated.", "The static permittivity is for a cell that keeps its shape, so it leaves out any part from a piezoelectric strain.", "The remaining notes are on the crystal's structure and ground state.", "The gap in r²SCAN+rVV10 is typically 20 to 30% too narrow, by our tests."], "values": {"static_permittivity": 8.98, "electronic_permittivity": 5.63, "ionic_permittivity": 3.35, "refractive_index": 2.37, "principal_refractive_indices": [2.33, 2.353, 2.435], "birefringence": 0.105, "reflectance_below_the_gap": 0.166, "electronic_polarisability_Å3_per_formula_unit": 21.7, "static_permittivity_tensor": [[8.34, 0.03, 0.1], [0.03, 8.08, 0.29], [0.1, 0.29, 10.5]], "electronic_permittivity_tensor": [[5.58, -0.01, 0.18], [-0.01, 5.5, 0.1], [0.18, 0.1, 5.82]], "born_charges_e": [{"site": "In", "mean": 3.01, "tensor": [[2.95, 0.7, -0.05], [-0.8, 2.94, 0.02], [-0.01, 0.05, 3.15]]}, {"site": "P", "mean": 2.83, "tensor": [[2.67, -1.19, 0.02], [1.16, 2.75, 0.02], [-0.08, 0.09, 3.08]]}, {"site": "Se", "mean": -1.16, "tensor": [[-0.75, 0, -0.01], [-0.11, -1.52, -0.46], [0.02, -0.57, -1.2]]}, {"site": "S1", "mean": -1.61, "tensor": [[-1.83, 0.28, 0.6], [0.03, -1.22, -0.31], [0.71, -0.36, -1.78]]}, {"site": "S2", "mean": -1.57, "tensor": [[-1.21, -0.06, 0.12], [-0.29, -1.84, 0.74], [0.13, 0.75, -1.65]]}, {"site": "S3", "mean": -1.51, "tensor": [[-1.83, 0.27, -0.67], [0, -1.11, -0.01], [-0.78, 0.04, -1.6]]}], "infrared_active_frequencies_cm-1": [67, 87, 105, 139, 153, 172, 212, 228, 284, 308, 320, 361, 475, 528, 545], "permittivity_that_each_adds": [0.37, 0.41, 1.0, 0.19, 0.11, 0.18, 0.05, 0.02, 0.11, 0.15, 0.17, 0.06, 0.19, 0.18, 0.16], "other_optical_frequencies_cm-1": [], "highest_polar_longitudinal_frequency_cm-1": 569}, "structure": {"cell": {"a": 5.692, "b": 5.763, "c": 6.046, "alpha": 117.24, "beta": 117.59, "gamma": 90.48}, "sites": [["In", "1a", 0, 0, 0], ["P", "1a", 0.2583, 0.7604, 0.5043], ["Se", "1a", 0.8713, 0.4353, 0.2512], ["S", "1a", 0.1811, 0.1072, 0.7406], ["S", "1a", 0.3733, 0.835, 0.2628], ["S", "1a", 0.5641, 0.6363, 0.7363]], "relaxed_in": "r²SCAN+rVV10", "starting_structure": "a calculated one from the Open Quantum Materials Database"}, "ground_state": {"method": "r²SCAN+rVV10", "program": "dft", "energy_above_hull_meV_per_atom": 26, "magnetic_order": "none"}, "notes_on_the_results": {"notes": ["Of the 3.35 that the ions add to the mean permittivity, 1.00 comes from the vibration at 105 cm⁻¹ (kinetic energy 49% In, 33% S and 15% Se), 0.41 from that at 87 cm⁻¹ (77% S and 15% In) and 0.37 from that at 67 cm⁻¹ (55% Se, 23% S and 21% In). The polar vibrations' mean frequency, weighted by what each adds and taken over inverse squares, is 114 cm⁻¹.", "The lowest optical vibration's kinetic energy is 55% Se, 23% S and 21% In, and the highest one's 61% P and 39% S."]}, "run_times": {"this_property": ["r²SCAN+rVV10 finite-difference Γ-point phonons with their ground state (6 atoms, 5×5×5 k-mesh): 2.1 min on 16 vCPUs (Intel Xeon).", "r²SCAN DFPT permittivity and Born charges with their ground state (6 atoms, 5×5×5 k-mesh, further k-points of its own for the field's response): 13 s on 16 vCPUs (AMD EPYC).", "Together these used 37 vCPU-minutes."]}}